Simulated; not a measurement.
{"formula": "CaS", "space_group": "Fm-3m", "property": "core-level shift in X-ray photoemission", "of": {"line": "Ca 2p", "reference": "calcium, in space group 225"}, "method": {"name": "r²SCAN without spin–orbit coupling, with a core electron taken out of one atom in a supercell of 32 atoms, and the valence electrons relaxed (ΔSCF). Our own script subtracts the reference crystal's result", "program": "VASP 6.6.1, with our DFT code and pydefect 0.10.1 for a charged supercell's images", "known_error": "In our tests on 31 lines of mostly covalent crystals with a gap and no oxygen or halogen, it missed the measured shifts by 0.3 eV on average, usually too high, and by about 0.9 in diamond, AlN and ZnS, while in ionic oxides most shifts were about 1 eV too high."}, "notes": ["The hole leaves the supercell charged. The screening part includes a correction of +0.50 eV for its periodic images, with the electrons' permittivity of 4.6 that our DFT code gives in r²SCAN.", "Counted from the valence band's top, as the known error's measurements of such crystals are too, a shift tells as much of that top as of the atom's charge. Counted from the Fermi level, as most spectra are, the line would lie higher by up to that top's real distance from the conduction band. The top is r²SCAN's, whose error differs between kinds of state, so a small shift between two crystals with unlike tops may be the functional's.", "A positive shift is a higher binding energy than the reference's. The initial-state part is from the level's depth in the ground state, and the screening part is positive where the hole is screened less well than in the reference. Satellites, vibrations and surfaces are left out.", "The level's depth is from the crystal's own cell, and the screening part from two runs of the supercell with the same settings, with the hole and without. There the hole's atom is a species of its own, and the others may have softer PAW files.", "The reference was calculated at its measured structure.", "The remaining notes are on the crystal's structure and ground state.", "The gap in r²SCAN is typically 20 to 30% too narrow, by our tests."], "values": {"binding_energy_from_the_valence_band_top_eV": 344.96, "binding_energy_shift_eV": -1.24, "initial_state_part_eV": -3.16, "screening_part_eV": 1.92, "counted_from": "the valence band's top", "reference_counted_from": "the Fermi level"}, "structure": {"cell": {"a": 5.696}, "sites": [["Ca", "4a", 0, 0, 0], ["S", "4b", 0.5, 0.5, 0.5]], "relaxed_in": "r²SCAN", "starting_structure": "a measured one from the Crystallography Open Database"}, "ground_state": {"method": "r²SCAN", "program": "our DFT code", "energy_above_hull_meV_per_atom": 0, "magnetic_order": "none"}, "run_times": {"this_property": ["Our DFT code, r²SCAN DFPT permittivity and Born charges with their ground state (2 atoms, 7×7×7 k-mesh, 7×7×7 k-mesh for the density and further k-points of its own for the field's response): 7 s on 4 vCPUs (Intel Xeon).", "pydefect, image-charge correction: 1 s on 4 vCPUs (Intel Xeon).", "Its runs, timed or not, include those on its reference."]}}